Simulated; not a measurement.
{"formula": "K3BAs2", "space_group": "C2/c", "property": "point defect", "of": {"defect": "Be on B's site"}, "method": {"name": "HSE06 supercell at one k-point, with the atoms held where r²SCAN+rVV10 left them after a search in PBEsol, and corrected for its size", "program": "VASP 6.6.1, with our DFT code for the band gap and the permittivities, and pydefect 0.10.1 for the correction", "known_error": "Only two deep acceptors' levels were checked, which were 0.06 and 0.13 eV deeper than measured; it binds localised holes less deeply than our study in r²SCAN, by up to 2 eV in the widest gaps."}, "notes": ["Charges from +1 to −1 were calculated, in a supercell of 48 atoms whose images lie 10.5 Å apart. There, at one mean-value k-point, away from Γ, VASP relaxed eight defect structures with PBEsol, and then, with r²SCAN+rVV10, the best at each charge that the defect held. A relaxation stops, often at its first step in the second functional, once it is predicted to gain under 4 meV more in the first or 8 meV in the second, and that gain is counted. One that runs out of steps may have up to 50 meV left. The size correction (after Kumagai and Oba) uses a static permittivity of 6.6 to 11.4 by axis.", "Only the nearest neighbours are listed, so longer bonds may be left out.", "The remaining notes are on the crystal's structure and ground state.", "The gap in r²SCAN+rVV10 is typically 20 to 30% too narrow, by our tests."], "caution": "Some of these results are doubtful; see the notes after them.", "structure": {"cell": {"a": 9.483, "b": 8.987, "c": 9.194, "beta": 111.88}, "sites": [["K", "4e", 0, 0.1475, 0.25], ["K", "8f", 0.2025, 0.4467, 0.982], ["B", "4e", 0, 0.7838, 0.25], ["As", "8f", 0.1324, 0.2214, 0.6424]], "relaxed_in": "r²SCAN+rVV10", "starting_structure": "a calculated one from the Materials Project"}, "values": {"host_band_gap_eV": 2.1, "stable_charges": [0, -1], "further_charges_may_be_stable": true, "transition_levels": [{"charges": "0/-1", "above_valence_band_eV": null, "below_conduction_band_eV": null}]}, "ground_state": {"method": "r²SCAN+rVV10", "program": "our DFT code", "energy_above_hull_meV_per_atom": 0, "magnetic_order": "none"}, "notes_on_the_results": {"notes": ["VASP then ran HSE06 on three of the defect's structures and on the perfect cell, with the atoms held. Those are the states that were stable in r²SCAN or might become so, and the hybrid hasn't tested any other charge. The valence-band top is the perfect cell's highest level, moved by r²SCAN's step from its k-point to the true top, and the gap of 2.1 eV is HSE06's by our DFT code.", "As the Fermi level rises through the gap, the defect's charge goes from 0 to −1. (0/−1) isn't settled: at a charge of 0, the study in r²SCAN, with self-interaction taken out, traps its hole, and the hybrid binds it less than that study does, and by under 0.6 eV if at all, on a structure from that study. It isn't known whether the defect can turn positive.", "Counting from the valence-band top, the study from r²SCAN+rVV10's energies, in the same gap, has (0/−1) at 0.94 eV. That study's energy at a charge of 0 isn't plain r²SCAN's, whose self-interaction tends to spread a carrier. The trapped hole's energy is taken from its orbital, as calculated in the same structure without that carrier.", "At a charge of −1, it has 2 As at 2.02 Å, where B had 2 As at 1.87 Å.", "With self-interaction taken out, the study in r²SCAN traps a hole 0.94 eV from the valence-band top, at a charge of 0. Methods can differ by half an eV or more on such a carrier, even on one structure.", "These further numbers aren't settled. A state at a charge of 0 isn't counted, since a carrier is bound less than in r²SCAN with its self-interaction taken out. If it is counted, then by HSE06's own states, at 0 and −1, (0/−1) lies 0.51 eV above the valence-band top.", "No starting structure put a second hole into the first one's distortion, so a state with two may lie lower than any here, which would deepen its level or add one."]}, "run_times": {"this_property": ["Our DFT code, r²SCAN single point, 2 runs (12 atoms): 8 s (32 k-points) and 21 s (128 k-points) on 4 vCPUs (AMD EPYC).", "Our DFT code, r²SCAN single point with band energies (12 atoms, 32 k-points, bands at 72 k-points): 10 s on 16 vCPUs (AMD EPYC).", "Our DFT code, r²SCAN single point with band energies, 2 runs (12 atoms, 32 k-points): 11 s (bands at 15 k-points) and 15 s (bands at 21 k-points) on 4 vCPUs (AMD EPYC).", "Our DFT code, HSE06 single point with band energies (12 atoms, 45 k-points, bands at 4 k-points): 2.8 min on 16 vCPUs (AMD EPYC).", "Our DFT code, r²SCAN single point with band energies (12 atoms, 75 k-points, bands at 4 k-points): 11 s on 4 vCPUs (AMD EPYC).", "Our DFT code, r²SCAN DFPT Γ-point phonons, permittivity and Born charges with their ground state (12 atoms, 45 k-points, further k-points of its own for the field's response): 36 s on 16 vCPUs (AMD EPYC).", "pydefect, finite-size charge corrections, 13 runs: 2 to 3 s each on 4 vCPUs, summing to 30 s.", "Its runs, timed or not, include those on the perfect crystal, and the semilocal search for the defect's structures."]}}